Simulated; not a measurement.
{"formula": "Cu2HgGeSe2S2", "space_group": "C2", "property": "point defect", "of": {"defect": "F on S's site"}, "method": {"name": "HSE06 supercell at one k-point, with the atoms held where r²SCAN left them after a search in PBEsol, and corrected for its size", "program": "VASP 6.6.1, with our DFT code for the band gap and the permittivities, and pydefect 0.10.1 for the correction", "known_error": "Twenty donors' levels were 0.13 eV from measured ones on average, but the eight deeper than 0.1 eV were 0.3 off and the worst 1.2; those tests had no host whose gap r²SCAN closes."}, "notes": ["Charges from +1 to −3 were calculated, in a supercell of 48 atoms whose images lie 10.4 Å apart. There, at one mean-value k-point, away from Γ, VASP relaxed 19 defect structures with PBEsol, and then, with r²SCAN, the best at each charge that the defect held. A relaxation stops, often at its first step in the second functional, once it is predicted to gain under 4 meV more in the first or 8 meV in the second, and that gain is counted. One that runs out of steps may have up to 50 meV left. The size correction (after Kumagai and Oba) uses a static permittivity of 13.8 to 16.2 by axis, from our DFT code's perturbation theory with r²SCAN. That functional gives this crystal a direct gap of only 0.06 eV, so the permittivity is a rough one, from a coarse k-mesh that avoids the points of high symmetry.", "A shallow level's depth isn't the hybrid's own, since the model takes its mass and permittivity from the study in r²SCAN.", "The remaining notes are on the crystal's structure and ground state.", "The ground state's two gaps alone don't show whether spin–orbit coupling has inverted the bands.", "r²SCAN puts Cu's and Ag's filled d levels too high, so such a compound's gap is typically 0.6 to 1.1 eV too narrow, and can close."], "caution": "Some of these results are doubtful; see the notes after them.", "values": {"host_band_gap_eV": 0.76, "stable_charges": [1, 0], "transition_levels": [{"charges": "+1/0", "above_valence_band_eV": 0.76, "below_conduction_band_eV": 0.0, "kind": "shallow donor"}]}, "structure": {"cell": {"a": 12.11, "b": 5.64, "c": 5.656, "beta": 117.1}, "sites": [["Cu", "4c", 0.2505, 0, 0.2803], ["Hg", "2a", 0, 0.5024, 0], ["Ge", "2b", 0, 0.0176, 0.5], ["Se", "4c", 0.1398, 0.7805, 0.8652], ["S", "4c", 0.1323, 0.234, 0.4036]], "relaxed_in": "r²SCAN", "starting_structure": "a calculated one from the Open Quantum Materials Database"}, "ground_state": {"method": "r²SCAN", "program": "our DFT code", "energy_above_hull_meV_per_atom": 19, "magnetic_order": "none"}, "notes_on_the_results": {"notes": ["VASP then ran HSE06 on three of the defect's structures and on the perfect cell, with the atoms held. Those are the states that were stable in r²SCAN or might become so, and the hybrid hasn't tested any other charge. The valence-band top is the perfect cell's highest level, moved by r²SCAN's step from its k-point to the true top, and the gap of 0.8 eV is HSE06's by our DFT code. Spin–orbit coupling is left out, and may narrow that gap by up to a few tenths of an eV.", "As the Fermi level rises through the gap, the defect's charge goes from +1 to 0. (+1/0) is shallow: no deeper state of its electron was found, and a hydrogen-like model with a calculated band mass of 0.087 free-electron masses binds it by under 0.01 eV. No negative state was found to be stable in the gap (though the crossing (+1/−1) lies only 0.24 eV inside the conduction band).", "Counting from the valence-band top, the study from r²SCAN's energies, in the same gap, has (+1/0) shallow, under 0.01 eV from the conduction-band bottom by a hydrogen-like model; (0/−1) at 0.75 eV.", "At a charge of +1, it has 1 Ge at 1.79 Å, where S had 2 Cu at 2.27 Å, 1 Ge at 2.27 Å and 1 Hg at 2.60 Å (of which 2 Cu are now 3.41 to 3.44 Å away and 1 Hg is now 2.99 Å away), and lies 0.7 Å off the site, and 2 Cu atoms have moved 0.7 to 0.8 Å away from the defect's site.", "In HSE06 some of the charge is in a band at a charge of 0, so that state is left out.", "These further numbers aren't settled. A state at a charge of 0 isn't counted, since some of the charge is in a band. If it is counted, then by HSE06's own states, at +1, 0 and −1, (+1/0) lies 1.15 eV inside the conduction band. The energy of so spread a hole depends on the cell. At its one k-point, the perfect crystal's highest filled level lies 0.20 eV below the valence-band top, and the hole gains up to 0.13 eV by exchange with itself.", "With so narrow a gap in r²SCAN the bands are far from parabolic, so the band mass is rough, and so is a shallow level's depth. Only the nearest neighbours are listed, so longer bonds may be left out."]}, "run_times": {"this_property": ["Our DFT code, r²SCAN single point (8 atoms, 60 k-points): 12 s on 4 vCPUs (AMD EPYC).", "Our DFT code, HSE06 single point with band energies, 2 runs (8 atoms, 5×5×5 k-mesh): 2.3 min (bands at 1 k-point) and 3.5 min (bands at 5 k-points) on 16 vCPUs (AMD EPYC).", "Our DFT code, HSE06 single point (8 atoms, 5×5×5 k-mesh): 1.7 min on 16 vCPUs (AMD EPYC).", "Our DFT code, r²SCAN single point with band energies (8 atoms, 5×5×5 k-mesh, bands at 4 k-points): 12 s on 4 vCPUs (AMD EPYC).", "Our DFT code, r²SCAN DFPT permittivity and Born charges with their ground state (8 atoms, 48 k-points): 2.6 min on 16 vCPUs (AMD EPYC).", "Our DFT code, r²SCAN DFPT Γ-point phonons with their ground state (8 atoms, 48 k-points): 14 min on 16 vCPUs (AMD EPYC).", "pydefect, finite-size charge corrections, 23 runs: 2 to 3 s each on 4 vCPUs (AMD EPYC), summing to 49 s.", "Its runs, timed or not, include those on the perfect crystal, and the semilocal search for the defect's structures."]}}